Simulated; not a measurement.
{"material": "amorphous As₄₃S₅₇", "family": "infrared chalcogenide glasses", "design": {"base": "S", "second": "As", "second_percent": 43, "third": null, "third_percent": 0, "fourth": null, "fourth_percent": 0}, "nominal_atomic_percent": {"As": 43.0, "S": 57.0}, "method": "One cell of this glass, which learned potentials quenched from the melt and DFT then relaxed. One cell's values scatter about the glass's. The melts were cooled under a load, which was chosen to bring six trial glasses near their measured densities. So fast a quench leaves more disorder than a real glass has, and the composition may really crystallise or unmix. VASP then calculated the cells in r²SCAN+rVV10 at one k-point, without spin. A learned potential proposes how the ions follow a strain or a field, and directions in which it slides are pinned. That can leave one cell's modulus a fifth too high. The moduli are Voigt's averages, an upper bound. Neighbours are counted within 0.4 Å of the sum of their covalent radii but not across four-membered rings, and their means are over the atoms. The mean bond length averages each kind of bond's median. The formation energy is from the elements' crystals and molecules, with no correction. The electrons' responses are plain r²SCAN's. The spectrum is of independent electrons on a finer mesh, with the empty bands raised by HSE06's shift. Tauc's line is fitted where α is 100,000 to 400,000 per cm. The index is at 1550 nm, from that spectrum alone. The index leaves out the defects' absorption, below the Tauc gap or under 0.25 eV in r²SCAN. A nearly gapless cell's index can be a fifth from the others'.", "check_against_measurements": {"summary": "Against measurements on chalcogenide films and glasses, this method's mean error, and its root-mean-square error in a change, were: density 3% low and 4% (32 cases, and 1 with no value); Young's modulus 14% low and 20% (32 cases); index 7% high and 11% (18 cases); dielectric constant κ 4% high and 24% (8 cases, and 2 with no value); Tauc gap 22% low and 29% (27 cases). Over amorphous materials of all sorts, they were 1% high and 2% for 50 bond lengths, and 1% high and 13% for 53 coordination numbers. Between like materials the Tauc gap did no better than predicting no change. There were too few cases to judge dielectric constant κ. No formation energy or thermal conductivity was compared.", "properties": {"density": {"bar": "met", "least_change_taken_as_resolved": "10%"}, "Young's modulus": {"bar": "missed, with an error in a change of 20%, against a bar of 13% and 44% for predicting no change", "least_change_taken_as_resolved": "22%"}, "refractive index": {"bar": "missed, with an error in a change of 11%, against a bar of 3.5% and 22% for predicting no change", "least_change_taken_as_resolved": "13%"}, "mean bond length": {"bar": "missed, with an error in a change of 2.7% among films, against a bar of 2% and 22% for predicting no change", "least_change_taken_as_resolved": "4%"}, "mean coordination number": {"bar": "missed, with an error in a change of 13% (15% among films), against a bar of 10% and 69% for predicting no change", "least_change_taken_as_resolved": "17%"}}, "failed": {"Tauc gap, between like materials": "an error in a change of 29%, against a bar of 9% and 24% for predicting no change"}}, "atoms_in_the_cell": {"As": 42, "S": 56}, "density_g_per_cm3": 3.118, "youngs_modulus_gpa": 14.287, "mean_coordination": 2.429, "mean_bond_length_angstrom": 2.293, "formation_energy_ev_per_atom": -0.063, "static_dielectric_constant": 8.349, "refractive_index": 2.473, "tauc_gap_ev": 2.015, "bulk_modulus_gpa": 10.465, "shear_modulus_gpa": 5.614, "electronic_dielectric_constant": 5.922, "hse06_gap_between_levels_at_gamma_ev": 1.988, "failures": [], "structure_from_the_learned_potential": {"cubic_cell_side_angstrom": 13.817, "positions_angstrom": {"As": [[6.33, 12.946, 7.395], [6.633, 5.009, 6.952], [1.359, 11.872, 6.812], [1.309, 2.062, 4.272], [9.751, 0.698, 2.201], [11.819, 4.937, 10.626], [5.437, 3.442, 9.384], [1.839, 6.169, 13.095], [1.518, 10.942, 12.691], [7.651, 9.43, 1.634], [0.635, 13.542, 8.589], [11.038, 4.204, 5.192], [4.668, 0.96, 5.288], [5.718, 5.985, 3.739], [4.227, 10.41, 1.12], [8.64, 1.487, 11.787], [2.616, 0.242, 13.581], [9.949, 9.504, 13.212], [11.096, 7.798, 8.904], [9.622, 10.448, 9.897], [13.666, 13.611, 2.01], [12.78, 3.936, 2.512], [12.306, 11.442, 4.395], [5.771, 11.378, 5.475], [6.713, 1.592, 2.659], [5.092, 2.772, 13.521], [13.417, 7.042, 6.307], [7.254, 0.531, 9.923], [2.921, 9.231, 4.542], [4.061, 6.562, 8.438], [2.959, 3.6, 0.771], [12.299, 6.87, 12.985], [8.261, 7.444, 5.105], [6.211, 11.148, 9.096], [5.691, 6.51, 11.19], [11.892, 10.204, 6.553], [3.415, 9.478, 10.093], [9.143, 11.573, 5.645], [1.679, 2.703, 6.691], [0.692, 6.953, 4.029], [11.845, 0.889, 10.146], [12.192, 1.405, 13.44]], "S": [[1.94, 12.859, 1.603], [3.55, 5.979, 10.594], [2.773, 6.993, 4.995], [2.717, 9.27, 13.65], [7.758, 0.223, 1.181], [12.623, 4.964, 6.701], [10.738, 13.02, 4.995], [4.313, 8.844, 2.751], [3.52, 5.794, 0.783], [12.311, 12.854, 8.939], [1.63, 3.92, 12.765], [12.346, 13.03, 0.214], [5.232, 1.444, 10.383], [1.061, 4.193, 3.519], [3.352, 1.236, 7.143], [5.988, 7.551, 5.426], [0.093, 6.633, 0.726], [8.707, 2.161, 3.59], [0.133, 1.85, 1.096], [8.447, 9.402, 11.532], [9.576, 3.015, 10.336], [13.442, 6.584, 11.015], [11.648, 8.204, 5.483], [6.008, 7.506, 9.146], [5.945, 4.1, 5.016], [12.087, 2.439, 4.068], [11.455, 5.622, 3.518], [7.915, 6.275, 3.183], [9.077, 11.036, 0.85], [8.763, 5.806, 6.613], [0.169, 10.052, 7.345], [0.816, 9.229, 3.693], [6.843, 12.392, 10.905], [3.259, 12.341, 12.274], [11.506, 4.734, 12.863], [6.37, 3.512, 1.44], [13.707, 1.477, 7.362], [10.321, 1.901, 8.805], [3.516, 2.085, 3.722], [3.972, 11.429, 9.042], [10.059, 6.322, 10.275], [0.346, 12.586, 4.928], [11.668, 9.517, 10.28], [7.493, 12.014, 4.124], [10.468, 2.311, 0.751], [8.556, 13.083, 7.229], [4.772, 0.599, 0.361], [5.997, 9.478, 0.038], [1.293, 10.06, 10.621], [2.765, 8.37, 8.218], [6.726, 4.53, 10.943], [8.911, 7.854, 0.558], [4.166, 12.65, 4.57], [10.257, 13.721, 11.532], [9.158, 8.858, 8.317], [7.046, 2.954, 7.832]]}}, "structure_relaxed_by_dft": {"cubic_cell_side_angstrom": 13.806, "positions_angstrom": {"As": [[6.347, 12.886, 7.62], [6.787, 4.954, 6.818], [0.371, 12.809, 5.972], [1.347, 2.203, 4.869], [9.798, 0.901, 2.466], [12.027, 4.809, 10.338], [5.883, 3.495, 9.408], [1.738, 6.116, 13.077], [1.578, 10.812, 12.616], [7.842, 9.725, 1.4], [0.915, 13.63, 8.32], [11.104, 4.174, 5.477], [4.532, 0.763, 5.484], [5.64, 5.798, 3.611], [4.399, 10.284, 0.902], [8.941, 1.194, 12.0], [2.526, 0.139, 13.672], [10.154, 9.701, 13.016], [11.163, 7.676, 8.647], [9.674, 10.3, 9.678], [0.15, 13.351, 2.466], [12.739, 3.876, 2.75], [11.781, 11.54, 4.364], [5.154, 11.195, 6.083], [6.688, 1.796, 2.626], [4.735, 3.037, 13.548], [13.485, 7.21, 6.09], [7.588, 0.323, 10.094], [2.968, 9.174, 4.271], [3.999, 6.515, 8.211], [2.884, 3.819, 1.227], [12.245, 6.937, 12.51], [8.094, 7.498, 4.83], [6.318, 11.055, 9.303], [5.705, 6.642, 10.989], [11.772, 10.223, 6.458], [3.397, 9.314, 9.991], [8.339, 11.041, 5.504], [2.028, 3.065, 7.134], [0.713, 6.94, 3.784], [12.102, 0.934, 10.356], [12.502, 1.185, 0.018]], "S": [[2.152, 12.592, 1.681], [3.635, 5.869, 10.39], [2.765, 6.938, 4.783], [2.96, 9.15, 13.349], [7.837, 0.24, 1.461], [12.796, 5.144, 6.759], [9.635, 11.643, 3.759], [4.507, 8.801, 2.599], [3.307, 6.042, 0.923], [12.814, 12.874, 9.327], [1.284, 3.887, 13.406], [12.387, 12.88, 0.841], [5.776, 1.599, 10.612], [0.955, 4.23, 3.906], [3.728, 1.63, 7.455], [5.861, 7.38, 5.311], [13.751, 7.166, 0.328], [8.636, 2.532, 3.532], [0.315, 1.665, 1.688], [8.705, 9.133, 11.377], [9.713, 2.776, 10.503], [13.534, 6.541, 10.621], [11.656, 8.251, 5.282], [5.95, 7.503, 8.861], [6.043, 3.963, 4.925], [12.011, 2.378, 4.252], [11.32, 5.488, 3.681], [7.767, 6.295, 2.942], [9.023, 11.345, 0.306], [8.808, 5.906, 6.315], [0.2, 10.59, 6.692], [0.96, 9.181, 3.242], [6.915, 12.288, 11.136], [3.203, 12.356, 12.215], [11.751, 4.695, 12.58], [6.485, 3.546, 1.105], [0.227, 1.975, 8.068], [10.461, 1.659, 8.961], [3.407, 1.942, 3.956], [4.074, 11.341, 9.162], [10.18, 6.133, 9.951], [11.991, 13.321, 5.791], [11.762, 9.475, 9.962], [6.506, 11.555, 4.298], [10.678, 2.261, 0.815], [8.414, 12.925, 6.799], [4.669, 0.791, 0.26], [6.178, 9.315, 13.685], [1.307, 9.978, 10.528], [2.667, 8.33, 8.077], [6.977, 4.778, 10.947], [9.294, 8.147, 0.63], [3.475, 12.539, 5.396], [10.68, 13.55, 11.783], [9.166, 8.699, 8.143], [7.501, 3.048, 7.847]]}}, "run_times": ["melt and quench on a learned NEP in LAMMPS, and an anneal on PET-MAD-S 1.6, 6 runs (98 to 102 atoms): 712 to 771 s each on 4 vCPUs (Intel Xeon).", "r²SCAN+rVV10 relaxation in VASP, 6 runs (98 to 102 atoms): 268 to 2,216 s each on 16 vCPUs (AMD EPYC, Intel Xeon).", "r²SCAN response to a field in VASP, 4 runs (98 to 102 atoms): 831 to 2,073 s each on 16 vCPUs (AMD EPYC, Intel Xeon).", "r²SCAN+rVV10 force constants in VASP, 4 runs (98 to 102 atoms): 434 to 778 s each on 16 vCPUs (AMD EPYC, Intel Xeon).", "r²SCAN+rVV10 elastic constants in VASP, 6 runs (98 to 102 atoms): 544 to 1,038 s each on 16 vCPUs (AMD EPYC, Intel Xeon).", "HSE06 levels in VASP, 4 runs (98 to 102 atoms): 162 to 188 s each on 16 vCPUs (AMD EPYC, Intel Xeon).", "r²SCAN optical spectrum in VASP, 4 runs (98 to 102 atoms): 381 to 588 s each on 16 vCPUs (AMD EPYC, Intel Xeon)."]}